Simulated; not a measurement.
{"formula": "NaSbO3", "space_group": "Pnma", "property": "Mössbauer parameters", "of": {"nucleus": "121Sb"}, "method": {"name": "r²SCAN", "program": "dft", "known_error": "In our tests its isomer shifts missed 16 measured ones by 0.5 mm/s on average, and its quadrupole couplings missed 83 measured ones of various elements, three of them Sb's, by 10% in the median."}, "notes": ["The parameters are for atoms at rest. Velocities are for the γ ray of 37.13 keV. The coupling is eQVzz, for the ground level's tabulated quadrupole moment Q of −543 mb (Stone, IAEA, INDC(NDS)-0833, 2021).", "The isomer shift is against InSb, from the density at the nucleus by a straight line that is fitted to the measured shifts of 16 sites. In our tests that line put InSb itself at +0.47 mm/s, and not at zero. How well it ranks similar crystals hasn't been tested.", "Spin–orbit coupling is left out, which can move the gradients at and beside Sb. In our tests it moved some heavy elements' by next to nothing, and Bi's in Bi₂Se₃ by over half.", "Where the asymmetry is near 1, the signs and Vzz's axis say little.", "The remaining notes are on the crystal's structure and ground state.", "A real form can lie above another if it is made at high pressure or temperature. DFT can also misrank two forms, as r²SCAN puts rutile above anatase, and hcp Co above bcc.", "The gap in r²SCAN is typically 20 to 30% too narrow, by our tests."], "caution": "The crystal's structure or ground state is in some doubt; see the notes after the results.", "structure": {"cell": {"a": 5.462, "b": 7.677, "c": 5.388}, "sites": [["Na", "4c", 0.04, 0.25, 0.4912], ["Sb", "4a", 0, 0, 0], ["O", "4c", 0.4765, 0.25, 0.5882], ["O", "8d", 0.2052, 0.5454, 0.7027]], "relaxed_in": "r²SCAN", "starting_structure": "a measured one from the Crystallography Open Database"}, "values": {"sites": {"Sb": {"isomer_shift_mm_per_s": 8.64, "quadrupole_coupling_mm_per_s": 0.57, "Vzz_1e21_V_per_m2": -1.29, "asymmetry": 0.9, "Vzz_axis": "at 41° to its shortest bond (to O)"}}}, "ground_state": {"method": "r²SCAN", "program": "dft", "energy_above_hull_meV_per_atom": 49, "magnetic_order": "none"}, "notes_on_the_results": {"notes": ["By Löwdin's projections, Sb's valence shell holds 0.95 s and 1.77 p electrons, of which the p orbital along the axis of Vzz holds 0.60 electrons, and the two across it 0.59 each on average. These counts move charge from anions to cations, so they compare only between sites with like neighbours, and to about 0.03 electron. In our tests an imbalance of under 0.2 electron followed the gradient poorly. In a few test crystals an s electron was worth about −19 mm/s of shift, and a p electron +1.", "The remaining notes are on the crystal's structure and ground state.", "The crystal lies 49 meV per atom above another structure of this formula, a measured one (COD 9005220) in space group R-3."]}, "run_times": {"this_property": ["r²SCAN single point with electric field gradients (20 atoms, 200 k-points): 20 s on 4 vCPUs (AMD EPYC).", "r²SCAN single point (20 atoms, 200 k-points): 26 s on 4 vCPUs (AMD EPYC).", "Together these used 3.1 vCPU-minutes."]}}